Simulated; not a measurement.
{"formula": "C10H16O5", "space_group": "P1", "property": "refractive index and optical absorption", "method": {"name": "r²SCAN+rVV10 by independent particles, moved to HSE06's gap, without excitons, local fields, phonons or spin–orbit coupling", "program": "dft", "known_error": "In our tests on three crystals of molecules or rare-gas atoms the refractive index was 6 to 9% too high, partly because their relaxed cells are denser than the measured ones."}, "notes": ["The onsets rest on HSE06's gap, which is too narrow in such crystals, and leave out excitons, which lower a real edge and so take back much of that error, or reverse it. In our two tests, that gap lay 0.3 and 0.4 eV above the measured edge of absorption.", "The remaining notes are on the crystal's structure and ground state.", "In a crystal of molecules, the gap in r²SCAN+rVV10 was typically 35 to 45% narrower than by G₀W₀ in our tests."], "values": {"refractive_index_at_long_wavelengths": 1.57, "electronic_permittivity": 2.46, "refractive_index_at_589_nm": 1.58, "refractive_index_at_589_nm_by_polarisation": {"at 33° from a": 1.56, "at 42° from c": 1.58, "at 49° from c": 1.6}, "birefringence_at_long_wavelengths": 0.038, "birefringence_at_589_nm": 0.039, "abbe_number": 77, "onset_of_direct_absorption_at_1_per_μm_eV": 7.34, "onset_above_band_gap_eV": 0.28, "onset_of_direct_absorption_at_10_per_μm_eV": 8.24, "direct_absorption_at_589_nm_per_μm": 0, "efficiency_of_an_ideal_solar_cell_0.5_μm_thick_by_direct_absorption_percent": 0.0}, "structure": {"cell": {"a": 5.884, "b": 6.654, "c": 7.183, "alpha": 73.98, "beta": 73.5, "gamma": 70.57}, "sites": [["C", "1a", 0, 0, 0], ["C", "1a", 0.0224, 0.9419, 0.8034], ["C", "1a", 0.1078, 0.5366, 0.6857], ["C", "1a", 0.2888, 0.6726, 0.6155], ["C", "1a", 0.4064, 0.3347, 0.1703], ["C", "1a", 0.658, 0.1897, 0.1978], ["C", "1a", 0.7506, 0.2386, 0.3525], ["C", "1a", 0.8146, 0.8332, 0.8539], ["C", "1a", 0.844, 0.6812, 0.7217], ["C", "1a", 0.876, 0.8338, 0.1548], ["H", "1a", -0.0035, 0.0873, 0.6856], ["H", "1a", 0.1367, 0.441, 0.5752], ["H", "1a", 0.1443, 0.4235, 0.8231], ["H", "1a", 0.1778, 0.9943, 0.0242], ["H", "1a", 0.2705, 0.3129, 0.3082], ["H", "1a", 0.353, 0.2938, 0.055], ["H", "1a", 0.3939, 0.8649, 0.3696], ["H", "1a", 0.4092, 0.5045, 0.1279], ["H", "1a", 0.4797, 0.571, 0.6043], ["H", "1a", 0.6227, 0.2178, 0.4957], ["H", "1a", 0.6372, 0.9592, 0.8567], ["H", "1a", 0.7149, 0.5832, 0.7919], ["H", "1a", 0.7633, 0.4056, 0.3083], ["H", "1a", 0.7936, 0.7796, 0.5826], ["H", "1a", 0.9312, 0.1261, 0.3672], ["H", "1a", 0.9812, 0.7256, 0.2643], ["O", "1a", 0.2607, 0.796, 0.7589], ["O", "1a", 0.2522, 0.8065, 0.432], ["O", "1a", 0.6518, 0.9662, 0.2516], ["O", "1a", 0.8247, 0.205, 0.0109], ["O", "1a", 0.8257, 0.7094, 0.0526]], "relaxed_in": "r²SCAN+rVV10", "starting_structure": "a measured one from the Crystallography Open Database"}, "ground_state": {"method": "r²SCAN+rVV10", "program": "dft", "energy_above_hull_meV_per_atom": 186, "magnetic_order": "none"}, "notes_on_the_results": {"notes": ["Every transition is moved up by 1.23 eV, which makes the least direct gap 7.22 eV, as in HSE06. The band gap in HSE06 is 7.07 eV, and without phonons nothing is absorbed between the two.", "The transition across r²SCAN+rVV10's least direct gap, at Γ, is weak: its Kane energy 2|p|²/m is 0.07 eV, as a mean over polarisations. The first transition at that point whose mean Kane energy is 1 eV or more lies 2.07 eV higher.", "Some polarisation reaches 1 per μm at 7.27 eV, and at 7.61 eV all of them do, a spread of 0.34 eV. The first polarisation lies at 47° from a and the last at 45° from a, 88° apart.", "The remaining notes are on the crystal's structure and ground state.", "Its volume ends 7% smaller than in the measured structure from which it began. The calculation leaves out thermal and zero-point expansion."]}, "run_times": {"this_property": ["HSE06 single point with band energies (31 atoms, 24 k-points, bands at 4 k-points): 30 s on 16 vCPUs (Intel Xeon).", "r²SCAN+rVV10 single point with independent-particle optics (31 atoms, 80 k-points, 114 bands, k·p interpolation between the k-points): 38 s on 16 vCPUs (Intel Xeon).", "r²SCAN+rVV10 single point with independent-particle optics (31 atoms, 80 k-points, 1 k-point for the optics, 51 empty bands): 21 s on 16 vCPUs (AMD EPYC).", "Together these used 24 vCPU-minutes."]}}